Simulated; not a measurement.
{"series": "Sb in conducting carbides, on a metal's site", "what_changes": "the host", "about": "These values are gathered from the members' own records, and the series may have further members that aren't given here. A pair of members is compared in the methods that have both. The methods disagree on it if two put it in opposite orders, each by more than any stated margin, and it's otherwise too close to tell if one is within that margin. Signs are counted likewise. A percentage is null where the mean size is within the margin. Agreement between methods doesn't show that they're right.", "quantities": [{"quantity": "the solution energy from the guest's element, with the replaced atom going to its own pure element, in eV", "methods_and_checks": [{"for": ["TiC (Ti site)", "Ti₂AlC (Al site)", "Ti₂AlC (Ti site)", "Ti₃SiC₂ (Ti site)", "V₂AlC (Al site)", "V₂AlC (V site)", "ZrC (Zr site)", "NbC (Nb site)", "Mo₂C (Mo site)", "hexagonal MoC (Mo site)", "HfC (Hf site)", "TaC (Ta site)", "Ta₂AlC (Al site)", "Ta₂AlC (Ta site)", "Ta₂C (Ta site)", "WC (W site)", "W₂C (W site)"], "about": "Calculated in the DFT code at 0 K, at r²SCAN's structures, which began from a learned potential's search. The other methods are single points. These solution energies haven't been checked against measurements."}, {"for": ["VC (V site)"], "about": "The other methods are single points. These solution energies haven't been checked against measurements."}], "members": [{"member": "TiC (Ti site)", "r²SCAN": 7.05, "PBEsol": 6.95, "RPBE": 6.84, "optB86b-vdW": 7.1}, {"member": "Ti₂AlC (Al site)", "r²SCAN": -0.8, "PBEsol": -0.97, "RPBE": -0.68, "optB86b-vdW": -0.84}, {"member": "Ti₂AlC (Ti site)", "r²SCAN": 4.36, "PBEsol": 4.01, "RPBE": 4.14, "optB86b-vdW": 4.09}, {"member": "Ti₃SiC₂ (Ti site)", "r²SCAN": 5.82, "PBEsol": 5.55, "RPBE": 5.45, "optB86b-vdW": 5.65}, {"member": "VC (V site)"}, {"member": "V₂AlC (Al site)", "r²SCAN": 0.83, "PBEsol": 0.54, "RPBE": 0.78, "optB86b-vdW": 0.67}, {"member": "V₂AlC (V site)", "r²SCAN": 5.43, "PBEsol": 5.16, "RPBE": 5.17, "optB86b-vdW": 5.18}, {"member": "ZrC (Zr site)", "r²SCAN": 6.61, "PBEsol": 6.42, "RPBE": 6.43, "optB86b-vdW": 6.58}, {"member": "NbC (Nb site)", "note": "Its own record lists a doubt.", "r²SCAN": 6.11, "PBEsol": 5.89, "RPBE": 5.86, "optB86b-vdW": 5.97}, {"member": "Mo₂C (Mo site)", "r²SCAN": 4.08, "PBEsol": 3.92, "RPBE": 4.0, "optB86b-vdW": 4.0}, {"member": "hexagonal MoC (Mo site)", "r²SCAN": 5.94, "PBEsol": 5.74, "RPBE": 5.77, "optB86b-vdW": 5.85}, {"member": "HfC (Hf site)", "r²SCAN": 6.91, "PBEsol": 6.7, "RPBE": 6.64, "optB86b-vdW": 6.85}, {"member": "TaC (Ta site)", "r²SCAN": 6.47, "PBEsol": 6.23, "RPBE": 6.18, "optB86b-vdW": 6.29}, {"member": "Ta₂AlC (Al site)", "r²SCAN": 1.1, "PBEsol": 0.73, "RPBE": 1.04, "optB86b-vdW": 0.9}, {"member": "Ta₂AlC (Ta site)", "r²SCAN": 4.62, "PBEsol": 4.55, "RPBE": 4.44, "optB86b-vdW": 4.48}, {"member": "Ta₂C (Ta site)", "r²SCAN": 4.22, "PBEsol": 3.76, "RPBE": 4.01, "optB86b-vdW": 3.91}, {"member": "WC (W site)", "r²SCAN": 6.38, "PBEsol": 6.19, "RPBE": 6.18, "optB86b-vdW": 6.3}, {"member": "W₂C (W site)", "r²SCAN": 4.54, "PBEsol": 4.33, "RPBE": 4.37, "optB86b-vdW": 4.39}]}, {"quantity": "the migration barrier of the guest and a vacancy as a pair, along the easiest direction, in eV", "methods_and_checks": [{"for": ["TiC (Ti site)", "Ti₂AlC (Al site)", "V₂AlC (Al site)", "ZrC (Zr site)", "NbC (Nb site)", "Mo₂C (Mo site)", "hexagonal MoC (Mo site)", "HfC (Hf site)", "TaC (Ta site)", "Ta₂AlC (Al site)", "Ta₂C (Ta site)", "WC (W site)", "W₂C (W site)"], "about": "Calculated in the DFT code at 0 K, at r²SCAN's structures, which began from a learned potential's search. The other methods are single points. In compounds, activation energies were on average 51% off the measured ones, and 9 of 10 were too high. That misses our mark for the values."}, {"for": ["VC (V site)"], "about": "The other methods are single points. In compounds, activation energies were on average 51% off the measured ones, and 9 of 10 were too high. That misses our mark for the values."}], "members": [{"member": "TiC (Ti site)", "note": "Its own record lists a doubt.", "r²SCAN": 5.23, "PBEsol": 5.23, "RPBE": 4.89, "optB86b-vdW": 5.16}, {"member": "Ti₂AlC (Al site)", "r²SCAN": 0.93, "PBEsol": 0.9, "RPBE": 0.85, "optB86b-vdW": 0.84}, {"member": "VC (V site)"}, {"member": "V₂AlC (Al site)", "r²SCAN": 0.91, "PBEsol": 0.88, "RPBE": 0.83, "optB86b-vdW": 0.84}, {"member": "ZrC (Zr site)", "note": "A host atom's hop limits the path, and atoms can take wrong sites well under its top. Cycles with two host atoms on wrong sites weren't tried, so the barrier is an upper bound. Its own record lists a doubt.", "r²SCAN": 5.14, "PBEsol": 5.28, "RPBE": 4.93, "optB86b-vdW": 5.07}, {"member": "NbC (Nb site)", "note": "Its own record lists a doubt.", "r²SCAN": 4.73, "PBEsol": 5.06, "RPBE": 4.6, "optB86b-vdW": 4.88}, {"member": "Mo₂C (Mo site)", "note": "Its own record lists a doubt.", "r²SCAN": 4.19, "PBEsol": 4.23, "RPBE": 4.05, "optB86b-vdW": 4.22}, {"member": "hexagonal MoC (Mo site)", "note": "Its own record lists a doubt.", "r²SCAN": 3.76, "PBEsol": 4.2, "RPBE": 3.74, "optB86b-vdW": 3.92}, {"member": "HfC (Hf site)", "note": "Its own record lists a doubt.", "r²SCAN": 5.33, "PBEsol": 5.91, "RPBE": 5.31, "optB86b-vdW": 5.42}, {"member": "TaC (Ta site)", "note": "Its own record lists a doubt.", "r²SCAN": 4.94, "PBEsol": 5.09, "RPBE": 4.7, "optB86b-vdW": 4.87}, {"member": "Ta₂AlC (Al site)", "r²SCAN": 0.71, "PBEsol": 0.74, "RPBE": 0.7, "optB86b-vdW": 0.7}, {"member": "Ta₂C (Ta site)", "r²SCAN": 5.23, "PBEsol": 4.99, "RPBE": 4.98, "optB86b-vdW": 4.96}, {"member": "WC (W site)", "r²SCAN": 4.06, "PBEsol": 4.22, "RPBE": 4.02, "optB86b-vdW": 4.12}, {"member": "W₂C (W site)", "note": "Its own record lists a doubt.", "r²SCAN": 3.77, "PBEsol": 3.88, "RPBE": 3.65, "optB86b-vdW": 3.8}]}, {"quantity": "the activation energy at a fixed concentration of vacancies, in eV", "methods_and_checks": [{"for": ["TiC (Ti site)", "Ti₂AlC (Al site)", "V₂AlC (Al site)", "ZrC (Zr site)", "NbC (Nb site)", "Mo₂C (Mo site)", "hexagonal MoC (Mo site)", "HfC (Hf site)", "TaC (Ta site)", "Ta₂AlC (Al site)", "Ta₂C (Ta site)", "WC (W site)", "W₂C (W site)"], "about": "Calculated in the DFT code at 0 K, at r²SCAN's structures, which began from a learned potential's search. The other methods are single points. In compounds, activation energies were on average 51% off the measured ones, and 9 of 10 were too high. That misses our mark for the values."}, {"for": ["VC (V site)"], "about": "The other methods are single points. In compounds, activation energies were on average 51% off the measured ones, and 9 of 10 were too high. That misses our mark for the values."}], "members": [{"member": "TiC (Ti site)", "note": "Its own record lists a doubt.", "r²SCAN": 3.66, "PBEsol": 3.57, "RPBE": 3.31, "optB86b-vdW": 3.41}, {"member": "Ti₂AlC (Al site)", "r²SCAN": 0.65, "PBEsol": 0.69, "RPBE": 0.64, "optB86b-vdW": 0.63}, {"member": "VC (V site)"}, {"member": "V₂AlC (Al site)", "r²SCAN": 0.32, "PBEsol": 0.35, "RPBE": 0.32, "optB86b-vdW": 0.32}, {"member": "ZrC (Zr site)", "note": "A host atom's hop limits the path, and atoms can take wrong sites well under its top. Cycles with two host atoms on wrong sites weren't tried, so the barrier is an upper bound. Its own record lists a doubt.", "r²SCAN": 2.89, "RPBE": 2.67}, {"member": "NbC (Nb site)", "note": "Its own record lists a doubt.", "r²SCAN": 4.64, "PBEsol": 4.99, "RPBE": 4.54, "optB86b-vdW": 4.82}, {"member": "Mo₂C (Mo site)", "note": "Its own record lists a doubt.", "r²SCAN": 2.01, "PBEsol": 2.13, "RPBE": 2.0, "optB86b-vdW": 2.04}, {"member": "hexagonal MoC (Mo site)", "note": "Its own record lists a doubt.", "r²SCAN": 2.66, "PBEsol": 2.84, "RPBE": 2.61, "optB86b-vdW": 2.74}, {"member": "HfC (Hf site)", "note": "Its own record lists a doubt.", "r²SCAN": 3.38, "RPBE": 3.15, "optB86b-vdW": 3.15}, {"member": "TaC (Ta site)", "note": "Its own record lists a doubt.", "r²SCAN": 4.82, "PBEsol": 4.98, "RPBE": 4.6, "optB86b-vdW": 4.78}, {"member": "Ta₂AlC (Al site)", "r²SCAN": 0.16, "PBEsol": 0.29, "RPBE": 0.25, "optB86b-vdW": 0.26}, {"member": "Ta₂C (Ta site)", "r²SCAN": 3.03, "PBEsol": 3.12, "RPBE": 2.96, "optB86b-vdW": 2.94}, {"member": "WC (W site)", "r²SCAN": 3.43, "PBEsol": 3.48, "RPBE": 3.31, "optB86b-vdW": 3.38}, {"member": "W₂C (W site)", "note": "Its own record lists a doubt.", "r²SCAN": 1.61, "PBEsol": 1.8, "RPBE": 1.71, "optB86b-vdW": 1.66}]}, {"quantity": "the binding energy of the lowest pair of the guest and a vacancy, positive where they attract, in eV", "methods_and_checks": [{"for": ["TiC (Ti site)", "Ti₂AlC (Al site)", "V₂AlC (Al site)", "ZrC (Zr site)", "NbC (Nb site)", "Mo₂C (Mo site)", "hexagonal MoC (Mo site)", "HfC (Hf site)", "TaC (Ta site)", "Ta₂AlC (Al site)", "Ta₂C (Ta site)", "WC (W site)", "W₂C (W site)"], "about": "Calculated in the DFT code at 0 K, at r²SCAN's structures, which began from a learned potential's search. The other methods are single points. In compounds, activation energies were on average 51% off the measured ones, and 9 of 10 were too high. That misses our mark for the values."}, {"for": ["VC (V site)"], "about": "The other methods are single points. In compounds, activation energies were on average 51% off the measured ones, and 9 of 10 were too high. That misses our mark for the values."}], "members": [{"member": "TiC (Ti site)", "note": "Its own record lists a doubt.", "r²SCAN": 1.58, "PBEsol": 1.66, "RPBE": 1.57, "optB86b-vdW": 1.74}, {"member": "Ti₂AlC (Al site)", "r²SCAN": 0.28, "PBEsol": 0.21, "RPBE": 0.21, "optB86b-vdW": 0.21}, {"member": "VC (V site)"}, {"member": "V₂AlC (Al site)", "r²SCAN": 0.59, "PBEsol": 0.52, "RPBE": 0.51, "optB86b-vdW": 0.51}, {"member": "ZrC (Zr site)", "note": "A host atom's hop limits the path, and atoms can take wrong sites well under its top. Cycles with two host atoms on wrong sites weren't tried, so the barrier is an upper bound. Its own record lists a doubt.", "r²SCAN": 2.25, "RPBE": 2.26}, {"member": "NbC (Nb site)", "note": "Its own record lists a doubt.", "r²SCAN": 0.09, "PBEsol": 0.07, "RPBE": 0.06, "optB86b-vdW": 0.06}, {"member": "Mo₂C (Mo site)", "note": "Its own record lists a doubt.", "r²SCAN": 2.18, "PBEsol": 2.11, "RPBE": 2.05, "optB86b-vdW": 2.18}, {"member": "hexagonal MoC (Mo site)", "note": "Its own record lists a doubt.", "r²SCAN": 1.1, "PBEsol": 1.37, "RPBE": 1.13, "optB86b-vdW": 1.18}, {"member": "HfC (Hf site)", "note": "Its own record lists a doubt.", "r²SCAN": 1.94}, {"member": "TaC (Ta site)", "note": "Its own record lists a doubt.", "r²SCAN": 0.12, "PBEsol": 0.1, "RPBE": 0.1, "optB86b-vdW": 0.1}, {"member": "Ta₂AlC (Al site)", "r²SCAN": 0.54, "PBEsol": 0.45, "RPBE": 0.45, "optB86b-vdW": 0.45}, {"member": "Ta₂C (Ta site)", "r²SCAN": 2.2, "PBEsol": 1.88, "RPBE": 2.02, "optB86b-vdW": 2.03}, {"member": "WC (W site)", "r²SCAN": 0.64, "PBEsol": 0.74, "RPBE": 0.71, "optB86b-vdW": 0.75}, {"member": "W₂C (W site)", "note": "Its own record lists a doubt.", "PBEsol": 2.08, "RPBE": 1.95, "optB86b-vdW": 2.14}]}]}